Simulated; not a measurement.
{"formula": "Cu2BeBr4", "space_group": "I-42m", "property": "band gap", "method": {"name": "HSE06, without phonons or spin–orbit coupling, but for the values that name the coupling", "program": "dft", "known_error": "In our tests on 80 compounds of Cu or Ag, HSE06 missed the measured gap by 0.35 eV on average, and was usually too narrow."}, "notes": ["The remaining notes are on the crystal's structure and ground state.", "r²SCAN binds monovalent Cu in halides too weakly against divalent Cu and the metal, by 0.3 to 0.5 eV for each Cu atom in our tests against measurement. So it makes the real CuCl, CuBr and CuI unstable, and halides with less Cu too stable."], "values": {"band_gap_eV": 3.62, "gap_type": "direct", "valence_top_at": "Γ", "conduction_bottom_at": "Γ", "least_direct_gap_eV": 3.62, "band_gap_with_spin_orbit_eV": 3.6}, "structure": {"cell": {"a": 5.667, "c": 10.38}, "sites": [["Cu", "4d", 0, 0.5, 0.25], ["Be", "2a", 0, 0, 0], ["Br", "8i", 0.2298, 0.2298, 0.1157]], "relaxed_in": "r²SCAN", "starting_structure": "a calculated one, made by putting other elements into a structure from the Materials Project or the Crystallography Open Database and relaxing it with the learned potential PET-OMat"}, "ground_state": {"method": "r²SCAN", "program": "dft", "energy_above_hull_meV_per_atom": 28, "band_gap_eV": 2.32, "magnetic_order": "none"}, "notes_on_the_results": {"notes": ["The gap with spin–orbit coupling is HSE06's, less the 0.02 eV that the coupling takes from the gap in r²SCAN on this structure."]}, "run_times": {"this_property": ["HSE06 single point with band energies (7 atoms, 75 k-points, bands at 4 k-points): 18 s on 16 vCPUs (Intel Xeon).", "r²SCAN+SOC single point with band energies (7 atoms, 75 k-points, with a search for the band edges over many further k-points): 14 s on 16 vCPUs (Intel Xeon).", "Together these used 8.5 vCPU-minutes.", "Of these, the runs added for a study of the band edges with spin–orbit coupling (methods run: r²SCAN+SOC) used 3.7 vCPU-minutes.", "A calculation may also rest on runs that weren't added for it."]}}